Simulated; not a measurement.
{"formula": "Ac2MgGeO6", "space_group": "P4/mmm", "property": "band gap", "method": {"name": "HSE06, without phonons or spin–orbit coupling, but for the values that name the coupling", "program": "dft", "known_error": "In our tests on crystals other than halides to which it gave 4 to 6 eV, HSE06 missed 14 measured band gaps by 0.4 eV on average, nearly always too narrow, and 28 edges of absorption by as much, either way."}, "notes": ["The change that spin–orbit coupling makes to the gap is from HSE06 made self-consistent with it."], "caution": "The crystal's structure or ground state is in some doubt; see the notes after the results.", "values": {"band_gap_eV": 5.13, "gap_type": "indirect", "valence_top_at": "X", "conduction_bottom_at": "Γ", "least_direct_gap_eV": 5.35, "least_direct_gap_at": "Γ", "band_gap_with_spin_orbit_eV": 5.13, "least_direct_gap_with_spin_orbit_eV": 5.24}, "structure": {"cell": {"a": 5.556, "c": 3.98}, "sites": [["Mg", "1a", 0, 0, 0], ["Ac", "2e", 0, 0.5, 0.5], ["Ge", "1c", 0.5, 0.5, 0], ["O", "1b", 0, 0, 0.5], ["O", "1d", 0.5, 0.5, 0.5], ["O", "4j", 0.2638, 0.2638, 0]], "relaxed_in": "r²SCAN", "starting_structure": "a calculated one from the Alexandria database"}, "ground_state": {"method": "r²SCAN", "program": "dft", "energy_above_hull_meV_per_atom": 32, "band_gap_eV": 4.29, "band_gap_with_spin_orbit_eV": 4.3, "magnetic_order": "none"}, "notes_on_the_results": {"notes": ["The remaining notes are on the crystal's structure and ground state.", "The crystal lies 32 meV per atom above another structure of this formula, one from our own calculations in space group Fm-3m."]}, "run_times": {"this_property": ["HSE06 single point with band energies, 2 runs (10 atoms): 12 s (45 k-points, bands at 1 k-point) and 14 s (54 k-points, bands at 4 k-points) on 16 vCPUs (Intel Xeon).", "HSE06+SOC single point with band energies (10 atoms, 45 k-points, bands at 1 k-point): 3.0 min on 32 vCPUs (Intel Xeon).", "Together these used 1.7 vCPU-hours."]}}